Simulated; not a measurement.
{"formula": "Ba5Pu2O12", "space_group": "P-1", "property": "band gap", "method": {"name": "HSE06, without phonons or spin–orbit coupling", "program": "dft", "known_error": "We have no test on such magnets, and in our tests on four magnetic dioxides of actinides HSE06 missed the measured gap by 0.3 eV on average."}, "notes": ["Spin–orbit coupling, which is left out, splits a partly filled f shell, and may change this gap markedly.", "Coordinates of k are in the reciprocal axes of the conventional cell.", "The remaining notes are on the crystal's structure and ground state.", "A partly filled 5f shell has several states in r²SCAN, and a calculation can end in one that is up to 0.1 eV per atom above the lowest, with another gap and another ranking of the magnetic orders.", "r²SCAN puts the filled 5f levels of plutonium too high and the empty ones too low, so the real gap may be much wider than r²SCAN's, as it was by 1.5 to 2 eV in our tests of three dioxides.", "r²SCAN can choose the wrong magnetic order, or give one to a crystal that really has none."], "caution": "The crystal's structure or ground state is in some doubt; see the notes after the results.", "values": {"band_gap_eV": 3.37, "gap_type": "indirect", "valence_top_at": "zone-boundary point k = (0, 0.5, 0)", "conduction_bottom_at": "zone-boundary point k = (0.5, −0.5, 0.5)", "least_direct_gap_eV": 3.42, "least_direct_gap_at": "zone-boundary point k = (0, 0.5, 0)", "band_gap_with_spin_orbit_eV": null}, "structure": {"cell": {"a": 6.019, "b": 6.836, "c": 9.145, "alpha": 95.49, "beta": 91.75, "gamma": 103.31}, "sites": [["Ba", "1a", 0, 0, 0], ["Ba", "2i", 0.2202, 0.2286, 0.4935], ["Ba", "2i", 0.3237, 0.6805, 0.2138], ["Pu", "2i", 0.3131, 0.7795, 0.7281], ["O", "2i", 0.0075, 0.3771, 0.2953], ["O", "2i", 0.2216, 0.0527, 0.7601], ["O", "2i", 0.2913, 0.7494, 0.9407], ["O", "2i", 0.2996, 0.8137, 0.5145], ["O", "2i", 0.3594, 0.0696, 0.2424], ["O", "2i", 0.433, 0.5282, 0.6753]], "relaxed_in": "r²SCAN", "starting_structure": "a calculated one from the Alexandria database"}, "ground_state": {"method": "r²SCAN", "program": "dft", "energy_above_hull_meV_per_atom": 61, "band_gap_eV": 2.21, "band_gap_with_spin_orbit_eV": 1.7, "magnetic_order": "antiferromagnetic", "kind_of_order_is_decided_in_this_method": false}, "notes_on_the_results": {"notes": ["HSE06 with spin–orbit coupling isn't set up here for magnets. The change that the coupling makes in r²SCAN would leave a gap of 2.85 eV, but what it does to this partly filled shell there needn't hold in HSE06.", "The remaining notes are on the crystal's structure and ground state.", "The ground state's moments on plutonium are the spins alone, without the orbital moments that spin–orbit coupling brings. The real moments on plutonium, and their order, may be quite different, or they may vanish.", "The magnetic order is undecided, since the lowest states are too close to rank with confidence.", "The gap depends on the order: in r²SCAN and on the same k-points, another state, with a net moment of 2.0 μB per formula unit, has a gap that is 0.07 eV narrower."]}, "run_times": {"this_property": ["HSE06 single point with band energies, 2 runs (19 atoms, 24 k-points, bands at 5 k-points, spin-polarised): 7.3 to 13 min each on 16 vCPUs.", "PBEsol+U single point, 2 runs (19 atoms, 8 k-points, spin-polarised): 33 to 34 s each on 4 vCPUs (Intel Xeon).", "PBEsol+U search for the lowest filling of the orbitals (19 atoms, 8 k-points, spin-polarised, light settings): 23 s on 4 vCPUs (Intel Xeon).", "Together these used 5.4 vCPU-hours."]}}